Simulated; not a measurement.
{"formula": "YSc6Zr", "space_group": "P-6m2", "property": "optical response and colour of a metal", "method": {"name": "r²SCAN", "program": "dft", "known_error": "In our tests on 21 metals, its reflectance near 633 nm missed the measured one by 4 percentage points in the median, but by 19 to 28 in copper, TiN and AuAl₂, and in an earlier test by 38 in VN."}, "notes": ["The spectrum is that of independent particles, without local fields or spin–orbit coupling. The free electrons' damping isn't calculated, but taken as 0.1 eV. The transitions between bands are smeared by 0.1 eV, and their lifetimes, which would smooth peaks and dips, are left out.", "A reflectance is a flat surface's at normal incidence, and the colour is that of its mirror reflection in daylight. They and ε are means over polarisations. The film is free-standing and has that mean ε, and the sunlight is AM1.5G. The sphere is far smaller than the wavelength, and a value for a range is a mean over photon energy.", "These are the figures of the magnetic order that is given, and can change much with that order. The plasma energy and colour can be far off if the moments are false.", "The lowest plasmon is taken as the first energy at which ε₁ rises through zero with an ε₂ under 2, or under 5 if that zero is sharp. The strongest peak of energy loss can lie far higher.", "The remaining notes are on the crystal's structure and ground state.", "r²SCAN can give a metal moments that are too large, or that the real one lacks, and can choose the wrong order."], "values": {"unscreened_plasma_energy_of_free_electrons_eV": 2.43, "least_unscreened_plasma_energy_over_polarisations_eV": 1.73, "polarisation_of_plasmon_and_onset": "along c", "lowest_plasmon_eV": 7.81, "interband_onset_eV": null, "reflectance_percent": {"450 nm": 59, "550 nm": 55, "633 nm": 56, "650 nm": 55}, "permittivity_at_633_nm": {"ε1": -0.23, "ε2": 22}, "interband_ε2": {"0.5 eV": 48, "0.75 eV": 27, "1 eV": 25, "1.25 eV": 24, "1.5 eV": 23, "2 eV": 21, "3 eV": 11, "5 eV": 4.0}, "plasmonic_quality_−ε1/ε2_at_633_nm": 0.01, "colour_CIELAB": {"L*": 79, "a*": 2, "b*": -3, "C*": 4}, "sunlight_absorbed_by_an_opaque_piece_percent": 44, "daylight_through_a_10_nm_film_percent": 23, "width_of_hyperbolic_range_eV": 0.0, "absorption_of_a_small_sphere_in_water_um2_per_um3": {"400 to 700 nm": 17, "700 to 1350 nm": 5.5}, "mean_interband_ε2_from_800_to_2500_nm": 27}, "structure": {"cell": {"a": 6.666, "c": 5.319}, "sites": [["Y", "1a", 0, 0, 0], ["Sc", "3j", 0.4988, 0.5012, 0], ["Sc", "3k", 0.8296, 0.1704, 0.5], ["Zr", "1d", "1/3", "2/3", 0.5]], "relaxed_in": "r²SCAN", "starting_structure": "a calculated one from the Alexandria database"}, "ground_state": {"method": "r²SCAN", "program": "dft", "energy_above_hull_meV_per_atom": 41, "magnetic_order": "ferromagnetic"}, "notes_on_the_results": {"notes": ["The free electrons' plasma energy is 2.43 eV (1.7 across c and 3.4 along c). The plasmon is given for light polarised along c, where the crystal conducts best. That polarisation's ε₁ first rises through zero at 0.79 eV, but with an ε₂ of 30 that is too damped to count as a plasmon. The lowest zero that is sharp, or has little loss, is the plasmon at 7.81 eV. By axis, the lowest plasmons are: 7.77 eV (a zero at 0.72 eV is too damped) across c and 7.81 eV (a zero at 0.79 eV is too damped) along c.", "Up to 8 eV, the mean ε₂ of the transitions between bands has a local peak of 4.6 at 6.7 eV. For light polarised along c, the ε₂ of the transitions between bands is already over 1 at 0.3 eV, the lowest energy that is looked at, so no onset is given. A clear window, in which it stays under 1 just above the plasmon, is looked for only where the plasmon lies under 5 eV.", "At 633 nm, by axis, ε is −0.46 + 24i across c and 0.23 + 20i along c. Depending on the polarisation, it reflects 57% across c and 54% along c, a contrast of 3 points.", "The absorption of a small sphere of it in water has no strong, clear peak between 0.5 and 5 eV, but rises to 132 μm² per μm³ by 5 eV. The sphere's plasmon needs ε₁ near −3.5 and a small ε₂.", "From 1.49 eV to 1.73 eV, ε₁ is negative for one polarisation and positive for another, and that is the widest of several such stretches. But to count as hyperbolic it has to be larger in size than ε₂ in both, and no such range is 0.05 eV wide. Within that stretch it comes nearest at 1.64 eV, where ε is 5.8 + 22i across c and −2.7 + 20i along c."]}, "run_times": {"this_property": ["r²SCAN single point with independent-particle optics (8 atoms, 640 k-points, 145 bands, k·p interpolation between the k-points, spin-polarised): 4.0 min on 4 vCPUs (AMD EPYC)."]}}